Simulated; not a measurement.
{"formula": "Sr2ScP2", "space_group": "Ibam", "property": "altermagnetism and spin splitting", "method": {"name": "r²SCAN+rVV10", "program": "dft", "known_error": "Its classing of a given order agreed with a second analysis for all 137 antiferromagnets in our tests, so it is as sure as the calculated order and structure."}, "notes": ["The remaining notes are on the crystal's structure and ground state.", "r²SCAN+rVV10 can give a metal moments that are too large, or that the real one lacks, and can choose the wrong order."], "structure": {"cell": {"a": 7.147, "b": 12.171, "c": 6.272}, "sites": [["Sr", "8j", 0.1544, 0.3518, 0], ["Sc", "4a", 0, 0, 0.25], ["P", "8j", 0.2289, 0.1076, 0]], "relaxed_in": "r²SCAN+rVV10", "starting_structure": "a calculated one from the Alexandria database"}, "values": {"is_altermagnet": false, "largest_spin_moment_within_a_sphere_μB": 0.39}, "ground_state": {"method": "r²SCAN+rVV10", "program": "dft", "energy_above_hull_meV_per_atom": 93, "magnetic_order": "antiferromagnetic"}, "notes_on_the_results": {"notes": ["In the calculated order, spins are parallel out to 6.27 Å, and opposed in all of the Sc–Sc pairs at 7.06 Å and in none at 7.15 Å. The real crystal's pattern can be another.", "It isn't an altermagnet, since a translation takes one spin's atoms to the other's, which makes the two spins' bands the same at every k-point. None of the orders that were searched is one."]}}